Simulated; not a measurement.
{"material": "amorphous C₆₄H₂₆B₁₀ at 2.076 g/cm³", "nominal_atomic_percent": {"B": 10.0, "C": 64.0, "H": 26.0}, "how_its_cells_were_made": "Learned potentials (NEPs) cooled 6 melts of about 122 atoms (starting temperature 4000 K) at 8.8 to 140 K/ps, at the stated density. Of several coolings of each, the amorphous one of lowest energy was annealed by the learned potential PET-MAD. The amorphous ones were 6 from NEP89. VASP, in r²SCAN+rVV10 without spin, then relaxed each glass's atoms at 0 K. Springs hindered gas molecules from forming while it was hot. The density is an input. So fast a quench leaves far more dangling bonds than a real film has, and the composition may really crystallise or unmix.", "cell": "Number 1 of 6. One cell's values scatter about the glass's.", "atoms_in_the_cell": {"B": 12, "C": 78, "H": 32}, "structure": {"method": "A learned potential's quench, last relaxed in r²SCAN+rVV10 by our DFT code.", "cubic_cell_side_angstrom": 9.579, "positions_angstrom": {"B": [[4.36, 7.85, 9.49], [6.81, 3.62, 7.11], [9.23, 3.88, 9.19], [2.59, 4.2, 0.09], [0.51, 5.63, 7.11], [0.96, 3.31, 6.64], [4.02, 6.37, 4.58], [1.79, 9.29, 3.5], [6.99, 7.34, 1.19], [9.21, 7.25, 9.32], [0.73, 4.91, 2.9], [6.2, 2.62, 2.55]], "C": [[8.62, 2.0, 2.68], [2.99, 4.16, 3.52], [8.32, 6.67, 6.75], [9.02, 6.27, 8.13], [7.84, 9.05, 5.94], [4.02, 8.65, 2.87], [0.07, 1.32, 3.32], [6.54, 8.67, 8.0], [7.93, 5.66, 2.58], [9.32, 5.92, 2.21], [5.26, 5.97, 3.62], [8.3, 2.85, 0.28], [7.35, 2.0, 3.25], [5.34, 1.69, 7.91], [2.85, 6.13, 7.4], [7.67, 8.54, 2.11], [1.76, 6.33, 6.59], [7.1, 1.41, 4.55], [1.86, 1.34, 8.4], [5.94, 1.63, 5.36], [8.81, 5.03, 4.8], [4.68, 6.38, 5.95], [8.21, 4.21, 7.12], [1.63, 7.11, 5.44], [4.19, 6.47, 7.24], [4.38, 4.56, 1.71], [8.06, 0.46, 4.96], [4.21, 2.72, 7.95], [3.12, 8.66, 4.05], [6.27, 7.35, 7.86], [1.53, 8.59, 8.88], [2.42, 9.54, 8.59], [5.45, 8.77, 3.2], [2.63, 3.59, 4.75], [1.33, 3.8, 5.2], [6.44, 5.87, 4.44], [3.94, 3.5, 9.12], [5.06, 2.89, 3.48], [6.81, 9.45, 6.85], [6.08, 6.22, 5.78], [1.82, 2.01, 1.92], [2.97, 4.96, 1.37], [8.81, 5.3, 6.21], [9.0, 2.55, 1.43], [6.91, 2.69, 9.57], [0.43, 7.93, 5.32], [5.95, 1.01, 6.63], [5.7, 8.42, 0.7], [8.4, 4.97, 8.49], [9.04, 2.91, 6.85], [6.76, 5.76, 1.71], [2.02, 2.04, 7.07], [9.28, 0.44, 4.33], [0.86, 2.83, 1.24], [2.69, 7.17, 4.38], [0.39, 4.42, 4.3], [1.1, 3.68, 0.16], [0.33, 6.57, 0.98], [5.44, 5.54, 2.3], [0.04, 8.74, 9.02], [4.82, 3.6, 0.65], [6.46, 2.64, 8.22], [4.95, 0.64, 8.95], [4.89, 2.49, 4.83], [5.99, 2.91, 1.03], [1.41, 1.13, 2.88], [0.64, 9.02, 4.47], [6.19, 9.36, 9.23], [6.87, 6.68, 6.78], [6.25, 8.69, 1.99], [2.21, 4.83, 2.53], [5.04, 6.74, 8.45], [3.88, 9.18, 8.55], [7.73, 5.48, 3.97], [8.77, 7.91, 6.05], [3.68, 2.88, 5.47], [3.33, 2.58, 6.83], [4.17, 3.78, 2.97]], "H": [[2.19, 6.91, 3.44], [1.95, 7.63, 9.14], [6.0, 3.87, 6.29], [5.63, 0.22, 3.52], [1.74, 1.39, 6.23], [6.91, 5.18, 0.81], [8.38, 9.06, 1.48], [4.1, 8.93, 7.49], [9.18, 9.17, 8.12], [2.85, 2.03, 1.58], [8.84, 2.13, 7.6], [7.39, 5.09, 8.9], [3.56, 9.15, 4.93], [3.5, 7.29, 0.55], [9.44, 9.46, 0.25], [2.62, 5.73, 8.39], [5.81, 8.17, 4.04], [8.68, 2.5, 5.9], [5.22, 5.78, 8.96], [0.03, 6.63, 3.02], [0.98, 5.84, 0.5], [1.04, 7.3, 1.38], [7.62, 7.31, 0.15], [2.34, 1.95, 9.15], [3.81, 7.77, 2.28], [3.78, 9.48, 2.2], [0.8, 1.31, 8.66], [1.52, 8.61, 2.5], [1.1, 4.39, 7.46], [8.01, 8.38, 3.12], [7.05, 0.39, 9.54], [4.65, 1.13, 0.3]]}}, "density": {"method": "It's an input.", "g_per_cm3": 2.08}, "pressure": {"method": "The static pressure at that density, in r²SCAN+rVV10 by our DFT code.", "known_error": "It was within 1.5 GPa of VASP's in 19 films. It depends on the quench, and isn't a prediction of a deposited film's stress.", "gpa": 7.9}, "thermal_conductivity": {"method": "Calculated by the harmonic theory of Allen and Feldman, in r²SCAN+rVV10 without spin, by our plane-wave PAW DFT code. That relaxed the cell's atoms again at its volume, to 0.003 eV/Å, and found its force constants by perturbation theory, at 500 eV and the k-point (¼, ¼, ¼). They were interpolated to 4×4×4 wavevectors. The long-ranged forces of the Born charges are left out in this cell, where the filled and empty levels at that k-point, which may be a defect's, lie within 0.5 eV, and the levels there are smeared by 0.05 eV. A mode's diffusivity sums its couplings to the others by the heat flux, and we gave that sum's delta function a Gaussian's standard deviation of 2.6 meV, which is four spacings of the lower half of the modes. The modes have Bose–Einstein statistics, and the structure is frozen at every temperature. Anharmonicity, the long free paths of sound waves, any electrons' heat and a film's interfaces are left out.", "known_error": "It failed its check, and can read far too low. For 17 films of silicon nitride, silicon and carbon at room temperature, it gave a median 0.7 of the measured value, and 0.4 to 1.0 for eight in ten. It told them apart no better than one constant does. Hydrogenated silicon came out at a third of the measured value, and a bulk diamond-like carbon at under a tenth. Three carbon films read 0.8 to 1.5 at room temperature, and 0.4 to 0.9 at 100 K.", "cautions": ["Some of these results are doubtful; see the notes after them."], "at_300_k_w_per_m_k": 1.47, "along_x_y_and_z_at_300_k_w_per_m_k": [1.94, 0.981, 1.5], "by_temperature_w_per_m_k": {"100 K": 0.436, "150 K": 0.743, "200 K": 1.03, "250 K": 1.27, "300 K": 1.47, "400 K": 1.78, "500 K": 1.99, "600 K": 2.13}, "notes_on_the_results": {"cautions": ["In this cell, halving or doubling the Gaussian changes the value at 100 K by 10%."]}}, "run_times": ["r²SCAN+rVV10 relaxation, perturbation theory and Allen–Feldman sums in our DFT code (122 atoms): 423 s on 16 vCPUs (AMD EPYC)."]}